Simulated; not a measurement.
{"formula": "ZrNbO4F", "space_group": "P222_1", "property": "relaxed structure and formation energy", "method": {"name": "r²SCAN", "program": "dft", "known_error": "On oxides and halides in our tests, it missed measured formation enthalpies by 0.07 eV per atom and volumes by 1% on average. Its competing phases and elements may have used any of our builds. Put on one zero, their energies agreed within 0.13 meV per atom in nine of ten, but about one magnetic run in fifty ended in another state."}, "notes": ["A learned potential took the relaxation's first steps, and DFT finished it. No distortion of lower symmetry was looked for, except any that an order of spins or orbitals brings, so the crystal may be unstable against one.", "The hull is built from a list of measured and predicted phases of these elements, in the same method. Most of those were relaxed by a learned potential and then loosely by DFT, which in a few left the potential's cell as it was.", "In our tests the cohesive energies of 22 transition metals missed by 0.4 eV per atom on average, and a compound carries its elements' errors in proportion.", "A label such as O1 counts that element's sites, in the structure's order.", "Our list of phases has no other structure of this formula, so none was compared.", "In a wide-gap oxide of Ti, V, Nb, Ta, Mo or W, the gap in r²SCAN is typically 0 to 15% below the measured edge of absorption, by our tests."], "structure": {"cell": {"a": 4.147, "b": 6.215, "c": 7.241}, "sites": [["Zr", "2c", 0, 0.4548, 0.25], ["Nb", "2a", 0.9051, 0, 0], ["O", "2a", 0.4809, 0, 0], ["O", "2c", 0, 0.1103, 0.25], ["O", "4e", 0.0151, 0.3097, 0.5554], ["F", "2d", 0.5, 0.4361, 0.25]], "relaxed_in": "r²SCAN", "before_relaxation": {"source": "a calculated one, made by putting other elements into a structure from the Materials Project or the Crystallography Open Database and relaxing it with the learned potential PET-OMat", "space_group": "P222_1", "cell": {"a": 4.19, "b": 6.259, "c": 7.366}, "sites": [["Zr", "2c", 0, 0.4583, 0.25], ["Nb", "2a", 0.9097, 0, 0], ["O", "2a", 0.4828, 0, 0], ["O", "2c", 0, 0.1148, 0.25], ["O", "4e", 0.0112, 0.3104, 0.5578], ["F", "2d", 0.5, 0.4428, 0.25]]}}, "values": {"formation_energy_eV_per_atom": -3.337, "energy_above_hull_meV_per_atom": 37, "cohesive_energy_eV_per_atom": 6.82, "band_gap_eV": 3.6, "gap_is_direct": false, "least_direct_gap_eV": 3.62, "density_g_per_cm3": 4.75, "volume_Å3_per_atom": 13.33, "magnetic_order": "none", "dimensions_of_bonding": 3, "is_polar": false, "nearest_neighbours_Å": {"Nb–O": 1.76, "Zr–O": 2.03, "Zr–F": 2.08}, "neighbours": {"Zr": "5 O (2 at 2.03, 1 at 2.14 and 2 at 2.39 Å) and 2 F at 2.08 Å [ZrO₅F₂ pentagonal bipyramid]", "Nb": "6 O (1 at 1.76, 4 at 1.98 to 1.99 and 1 at 2.39 Å) [NbO₆ octahedron, uneven bonds, angles 79 to 101°]", "O1": "2 Nb at 1.76 and 2.39 Å (180° apart)", "O2": "2 Nb at 1.98 Å and 1 Zr at 2.14 Å", "O3": "1 Nb at 1.99 Å and 2 Zr at 2.03 and 2.39 Å", "F": "2 Zr at 2.08 Å (174° apart)"}, "shortest_distances_of_other_pairs_Å": {"Zr–Nb": 3.38, "Zr–Zr": 3.66, "Nb–Nb": 3.71}, "lowest_mixture_of_other_formulas": [{"formula": "NbO2F", "space_group": "P3_121", "share_of_atoms": 0.571, "formation_energy_eV_per_atom": -3.098, "structure_is_from": "our own calculations"}, {"formula": "ZrO2", "space_group": "P2_1/c", "share_of_atoms": 0.429, "formation_energy_eV_per_atom": -3.742, "structure_is_from": "the Materials Project"}], "energy_above_that_mixture_meV_per_atom": 37}, "notes_on_the_results": {"notes": ["Through its 5 O and 2 F, Zr shares edges with 2 Zr and 2 Nb, and corners with 2 Zr and 2 Nb. Through its 6 O, Nb shares edges with 2 Zr, and corners with 2 Zr and 4 Nb (Nb–O–Nb 139 to 180°).", "The formation energy is relative to ω-Zr (lower in r²SCAN than its usual form), bcc Nb, O₂ molecules and F₂ molecules.", "No moments survive from a start with parallel spins.", "The band gap is indirect, from the zone-boundary point k = (0.5, 0, 0) to Γ. The least direct gap lies at the zone-boundary point k = (0.5, 0, 0). Here k is in the reciprocal axes of the conventional cell."]}, "run_times": {"relaxation_and_ground_state": ["r²SCAN single point, 2 runs (14 atoms): 7 s (48 k-points, spin-polarised) and 12 s (210 k-points) on 4 vCPUs (AMD EPYC).", "r²SCAN relaxation (14 atoms, 48 k-points, 5 steps): 13 s on 4 vCPUs (AMD EPYC).", "r²SCAN single point with band energies (14 atoms, 48 k-points, bands at 88 k-points): 7 s on 16 vCPUs (AMD EPYC).", "r²SCAN single point with band energies, 2 runs (14 atoms, 48 k-points): 7 s (bands at 13 k-points) and 14 s (bands at 16 k-points) on 4 vCPUs.", "Together these used 5.4 vCPU-minutes."]}}